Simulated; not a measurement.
{"formula": "NiCu", "space_group": "P4/mmm", "property": "magnetic ordering temperature, exchange couplings and magnons", "method": {"name": "r²SCAN linear response, with a classical Monte Carlo", "program": "The DFT code and UppASD 6.0.2"}, "notes": ["The spins are turned slightly, with all the electrons free to relax, and the energy is mapped on E = −Σ J e·e over pairs of unit vectors, so a positive J favours parallel spins.", "The Curie–Weiss temperature is much rougher than an ordering temperature, and can have the wrong sign where couplings compete.", "A coupling's neighbours are the number of such pairs that an atom of its first site has, on average."], "caution": "Some of these results are doubtful; see the notes after them.", "structure": {"cell": {"a": 2.484, "c": 3.531}, "sites": [["Ni", "1a", 0, 0, 0], ["Cu", "1d", 0.5, 0.5, 0.5]], "relaxed_in": "r²SCAN", "starting_structure": "an ordered model of a disordered alloy, made by putting other elements into a structure from the Materials Project or the Crystallography Open Database and relaxing it with the learned potential PET-OMat"}, "values": {"curie_temperature_K": 76, "mean_field_temperature_K": 117, "curie_weiss_temperature_K": 117, "model_keeps_the_order": true, "magnon_bandwidth_meV": 434, "mean_spins_with_what_they_induce_μB": {"Ni": 0.38}, "chief_couplings": [{"pair": "Ni–Ni", "distance_Å": 2.48, "neighbours": 4, "J_meV": 7.51}, {"pair": "Ni–Ni", "distance_Å": 3.51, "neighbours": 4, "J_meV": -0.72}, {"pair": "Ni–Ni", "distance_Å": 3.53, "neighbours": 2, "J_meV": -1.27}, {"pair": "Ni–Ni", "distance_Å": 4.32, "neighbours": 8, "J_meV": 0.52}, {"pair": "Ni–Ni", "distance_Å": 4.98, "neighbours": 8, "J_meV": 0.44}, {"pair": "Ni–Ni", "distance_Å": 4.98, "neighbours": 4, "J_meV": -0.23}, {"pair": "Ni–Ni", "distance_Å": 6.58, "neighbours": 16, "J_meV": 0.29}, {"pair": "Ni–Ni", "distance_Å": 7.45, "neighbours": 4, "J_meV": -0.69}]}, "ground_state": {"method": "r²SCAN", "program": "dft", "energy_above_hull_meV_per_atom": 80, "magnetic_order": "ferromagnetic"}, "notes_on_the_results": {"notes": ["In this calculation it is a metal.", "All of one atom's couplings add up to: Ni +30.4 meV. The model fades them out between 12 and 24 Å, and each sum is of the faded ones, though the chief couplings are given whole.", "In the model this order is stable against every small turn, so no spiral, canting or other order lies lower.", "Moments this small change their size as they turn, which the model leaves out, so the temperatures may be wrong by a factor of two or more. Couplings that oppose this order cancel 46% of those that favour it. The Monte Carlo's figure is sensitive to errors in that share.", "The magnons are from linear spin-wave theory without anisotropy, and the stiffness D of ħω = Dq² is 199 meV Å², the geometric mean of three principal values that run from 130 to 470. That is an exchange stiffness A of 1.4 pJ/m. But the long waves depend too much on distant couplings for that to be given as a value. The higher magnons would be broadened by the electrons' spin flips. The model holds these small moments at a fixed size, so its magnons may be far off.", "The response is on a k-mesh of 8,788 points, with a smearing of 0.1 eV.", "A metal's distant couplings converge slowly. In our test on 142 metals of up to 16 atoms, by the force theorem, a k-mesh 1.5 times as fine, with the couplings faded out by 36 Å, changed the mean-field temperature by a median 1%. It changed those stiffnesses and magnon speeds that we would give as values by a median 3%, and one in ten by over 14%, and it reversed the order's stability against small turns in 9 of the metals.", "The remaining notes are on the crystal's structure and ground state.", "Another structure of this formula, one from the Materials Project in space group R-3m, lies 41 meV per atom below the crystal.", "DFT often gives a metal weak moments that the real one lacks, so this one's may not be real."]}, "run_times": {"this_property": ["r²SCAN single point (2 atoms, 640 k-points, spin-polarised, light settings): 4 s on 4 vCPUs (AMD EPYC).", "r²SCAN single point with exchange couplings (2 atoms, 8,788 k-points, spin-polarised): 10 min on 4 vCPUs (Intel Xeon).", "UppASD, classical Heisenberg Monte Carlo temperature scan with the model's ground state and spin waves (1 spin and 1,356 couplings per cell, supercells of some thousands of spins): 8.3 min on 4 vCPUs (AMD EPYC).", "Together these used 74 vCPU-minutes."]}}